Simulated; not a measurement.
{"material": "Fm-3m Pd(100) on I4₁/amd YSi₂(001)", "family": "joints between two conductors", "design": {"substrate": "YSi2", "film": "Pd", "fit": 1}, "method": "One abrupt interface between two stoichiometric slabs in vacuum, at 0 K, with the film strained to the substrate. Indices are on the axes of each space group's standard setting. Each crystal was relaxed beforehand in r²SCAN+rVV10 in VASP. The learned potential PET-MAD ranked its faces and endings, and with D3 chose the arrangement, and but for magnetic metals and some other magnets set the film's thinning and inner displacements and each slab's far face, which DFT holds as they are. r²SCAN+rVV10 in our DFT code (PAW, 480 eV, dipole correction) relaxed up to 6 Å on each side of the interface, and the same atoms of each slab alone, for up to three pairs of endings. The values are those of the pair with the highest work of separation less the cost of its two cuts, which is the potential's less what the bare slabs gain in DFT.", "check_against_measurements": {"summary": "The works were compared with published values for 30 pairs. The 6 pairs of solid elements, whose values rest on estimated surface energies, were 0.27 J/m² off (root mean square), but the 24 of a metal on a carbide, nitride or boride, mostly measured as liquid drops and then raised by 28% (the median by which the solid metals' calculated surface energies exceed their liquids' measured surface tensions), were 1.3 J/m² too high on average, and their differences hardly beat predicting none (1.15 against 1.26 J/m²). The work functions of 41 faces, nearly all of elements, were 0.31 eV off, and 0.11 eV too low on average. Works between other compounds, and the distance, are unchecked. About a fifth of the library was added after this comparison: most of its magnets, ordered alloys and semimetals, every crystal of over 24 atoms, and those with Pr, Nd or a noble gas.", "properties": {"work of separation": {"bar": "missed, with an error in a change of 1.18 J/m², against a bar of 0.45 and 1.44 for predicting no change", "least_change_taken_as_resolved": "1.45 J/m²"}, "contact potential": {"bar": "missed, with an error in a change of 0.41 eV, against a bar of 0.30 and 0.82 for predicting no change", "least_change_taken_as_resolved": "0.45 eV"}}}, "warnings": ["Nothing tests how far the two crystals would react in time, or whether this interface could be grown. Other faces, endings or oxygen contents can give very different values."], "substrate": {"formula": "YSi2", "space_group": "I4_1/amd", "lattice_lengths_A": [3.953, 3.953, 14.593], "face": "(001)", "cells_in_the_ending": 1, "outer_planes_before_relaxing": "Si, Y at 1.2 Å, Si at 2.4 Å", "on_the_relaxed_bare_face": "each element's outermost atom lies at a depth of 0.0 Å for Si and 1.1 Å for Y", "bare_work_function_eV": 4.48}, "film": {"formula": "Pd", "space_group": "Fm-3m", "lattice_lengths_A": [3.897, 3.897, 3.897], "face": "(100)", "cells_in_the_ending": 1, "outer_planes_before_relaxing": "Pd, Pd at 1.9 Å", "note": "The lattice lengths are the unstrained crystal's, and the bare levels the strained film's.", "bare_work_function_eV": 5.17}, "fit": "2 cells of Pd(100) on 1 of YSi₂(001), with [010] along [010], in 15.6 Å² and 24 atoms; the film is strained by +1.4% and +1.4% in the plane and −2.2% along its normal", "values": {"work_of_separation_J_per_m2": 5.38, "shortest_distance_across_A": 2.33, "contact_potential_eV": 0.69}, "standard_errors": {}, "definitions": {"work_of_separation_J_per_m2": "The energy to part the interface into two relaxed slabs, with the film still strained.", "shortest_distance_across_A": "The shortest distance between an atom of the substrate and one of the film.", "contact_potential_eV": "The film's work function less the substrate's, on the bare faces that join."}, "search": ["the learned potential PET-MAD, with D3's dispersion, relaxed 32 placings, and has a work of separation of 5.39 J/m² for this one", "YSi₂ ends, before relaxing and in one cell of its face, in Si, Y at 1.2 Å, Si at 2.4 Å"], "other_endings": [], "bonding": "shortest distance across 2.33 Å (Pd–Si, the film's atom first); contacts within 1.17 times their covalent radii and 0.7 Å of both atoms' shortest: Pd–Si 25.6 per nm² at 2.33–2.34 Å", "structure": {"cell_A": [[3.953, 0.0, 0.0], [0.0, 3.953, 0.0], [0.0, 0.0, 38.4]], "symbols": "Si Y Si Si Y Si Si Y Si Si Y Si Pd Pd Pd Pd Pd Pd Pd Pd Pd Pd Pd Pd", "substrate_atoms": 12, "positions_from_the_learned_potential_A": [[1.98, 3.95, 7.34], [0.0, 1.97, 8.44], [1.98, 3.95, 9.63], [1.98, 1.97, 10.88], [3.95, 3.95, 12.07], [1.98, 1.98, 13.19], [0.0, 1.98, 14.44], [1.98, 3.95, 15.58], [0.0, 1.97, 16.77], [3.95, 3.95, 17.98], [1.97, 1.97, 19.1], [3.95, 3.95, 20.29], [1.97, 1.97, 31.06], [1.97, 3.95, 29.18], [1.97, 1.97, 27.3], [1.97, 3.95, 25.41], [1.97, 1.98, 23.52], [1.97, 3.95, 21.54], [3.95, 3.95, 31.06], [3.95, 1.97, 29.18], [3.95, 3.95, 27.3], [3.95, 1.97, 25.41], [3.95, 3.95, 23.5], [3.95, 1.97, 21.54]], "relaxed_positions_A": [[1.98, 3.95, 7.34], [0.0, 1.97, 8.44], [1.98, 3.95, 9.63], [1.98, 1.97, 10.88], [3.95, 3.95, 12.07], [1.98, 1.98, 13.19], [0.0, 1.98, 14.44], [1.98, 3.95, 15.64], [-0.0, 1.98, 16.8], [3.95, 3.95, 18.08], [1.97, 1.97, 19.13], [3.95, 3.95, 20.41], [1.97, 1.97, 31.18], [1.97, 3.95, 29.31], [1.97, 1.97, 27.42], [1.97, 3.95, 25.53], [1.97, 1.97, 23.63], [1.97, 3.95, 21.64], [3.95, 3.95, 31.18], [3.95, 1.97, 29.31], [3.95, 3.95, 27.42], [3.95, 1.97, 25.53], [3.95, 3.95, 23.62], [3.95, 1.97, 21.66]], "largest_force_eV_per_A": 0.019}, "run_times": ["structure search with the learned potential PET-MAD and D3 (24 atoms): 59 s on 16 vCPUs (AMD EPYC).", "r²SCAN+rVV10 relaxation of a slab in our DFT code, 3 runs (12 to 24 atoms): 18 to 53 s each on 16 vCPUs (Intel Xeon).", "r²SCAN+rVV10 single point of a slab in our DFT code, 3 runs (12 to 24 atoms): 9 to 39 s each on 16 vCPUs (AMD EPYC, Intel Xeon)."]}